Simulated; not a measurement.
{"subject": "Diffusion of one Pt adatom at a close-packed step of fcc Co(100)", "series": ["Adatoms at a close-packed step of fcc Co(100), in which the adatom changes", "Pt adatoms at a close-packed step of metals' fcc (100) faces, in which the substrate's metal changes"], "substrate": "The cell has Co₈₀ and one adatom, in 10.06 × 11.52 Å at 84°, and is 23.1 Å high. It was cut from the fcc crystal (a = 3.557 Å in RPBE), with close-packed rows along x, and its lowest 40 atoms are held. The slab is the vicinal (9 1 1) face, whose straight steps have no kinks and lie only four or five rows apart. In RPBE the slab's moments of over 0.3 μB are all parallel. The clean slab was relaxed in each semilocal method, also from one random shake, which found nothing lower by over 0.02 eV. No other reconstruction was tried, whatever the real face does.", "method": {"RPBE": "Plane-wave PAW in the DFT code, with a cutoff of 420 eV (the middle of a smooth one), 3 × 3 k-points centred on Γ, Gaussian smearing of 0.15 eV extrapolated to zero, and a dipole correction. Spin is collinear, with a free moment. Each site and saddle is converged to 0.03 eV/Å on DFT's own forces, and each saddle's DFT curvature along its path is negative or nearly zero, unless a doubt says otherwise. Forces had an SCF tolerance of 1e-6 eV an atom, which is looser than the default. Each energy had the default, and the program's search for lower electronic states. In a magnetic slab that search keeps the order of the slab's moments.", "r²SCAN+rVV10": "Converged in the same way at its own lattice constant (-1.5%), with a cutoff of 570 eV. Its points began at RPBE's, and it had no search of its own for other sites or paths.", "search": "The learned potential PET-OMat-S v1.0.0, corrected to this case's 581 RPBE points, proposed the structures. From 18 unlike places it found 41 sites and traced 78 paths between sites, and 6 exchanges with one surface atom, of which DFT followed the lowest if it came within about 0.6 eV of the hops. Every energy here is DFT's, but which sites a saddle joins, and the stability of each point in other directions, rest on that corrected potential. An exchange that DFT didn't follow can still end far below the adatom's lowest site.", "left_out": "The energies have no zero-point or thermal part, and no spin–orbit coupling. The cell is neutral, and the surface has no defects but those named."}, "known_errors": ["Against 5 measured barriers along steps, r²SCAN+rVV10's median error is 35% (0.27 eV), and against 10 measured Ehrlich–Schwoebel barriers it is 0.15 eV (120% of their mean size), with 0.68 eV the worst. PBEsol's are 39% and 136%, and RPBE's 30% and 98%. Always guessing the median measured value would err by 18% and 0.05 eV (44%), so both miss our marks. It was noticed afterwards that one measured descent probably counts from a trap at the step's brink. Counted so, r²SCAN+rVV10's median error falls to 0.10 eV (85%), which still misses. Real steps have kinks, at which descent can be easier. On flat faces, mostly of metals, r²SCAN+rVV10's barriers have a median error of 26% against 87 measurements, which misses our mark of 20%.", "Against 26 measured adsorption energies of metal atoms, nearly all on metals, r²SCAN+rVV10's median error is 26% (0.53 eV; always guessing the measured median gives 15%), and it binds too strongly in 21. That misses our mark of 10%.", "A harder search from other starts, begun on another potential, was made for 7 random cases of this sort (1 slower one had not ended, and may do worse). It changed none of 27 barriers by over 0.03 eV, and 1 more had a value in only one of the searches. Rearranged structures are only met by chance, and it met one over 0.1 eV below the usual search's lowest in none of those cases.", "In 4 random cases at steps, one more layer with a finer k-mesh and more vacuum changed barriers by a mean of 0.02 eV (4% of their mean size) and at most 0.05 eV, and adsorption energies by a mean of 0.01 eV (1% or less of their mean size) and at most 0.01 eV. It changed one case's Ehrlich–Schwoebel barriers by more, from +0.09 to -0.06 eV by a hop, and from -0.07 to -0.16 by exchange. Wider terraces weren't tried. "], "meanings": "An adsorption energy is from the clean slab and the free atom, and is negative where the atom binds. The terrace's hop runs along the step, between the first and second rows behind the edge's own. A barrier for descending counts from the lowest site at the brink, or from the terrace's if the brink has none. An Ehrlich–Schwoebel barrier is the descent's saddle less that of the terrace's hop. In an exchange the adatom takes the place of an atom of the edge, and pushes it out to the step's foot. Exchange on the terrace and along the foot isn't covered, though on some (100) faces it is the terrace's easier move.", "doubts": ["Some of these results are doubtful; see the notes after them."], "energies_eV": {"barrier for descending by a hop": {"RPBE": 1.012}}, "not_found": ["RPBE has no barrier for hopping on the terrace, as its search was stopped before it had converged both the site and the saddle.", "RPBE has no barrier for hopping along the step's foot, as its search was stopped before it had converged both the site and the saddle.", "r²SCAN+rVV10 lacks a value where it didn't converge on such a point near the leading method's."], "rates_per_second": {"about": "At 25, 100, 250 and 400 °C, for crossing one copy of that saddle from the site that its barrier counts from, by transition-state theory with no tunnelling or recrossing. Every method takes RPBE's prefactors, which treat the adatom alone, on a held slab, as a quantum harmonic oscillator. The prefactors haven't been checked against measurements, and an error of 0.1 eV in a barrier changes a rate 49-fold at 25 °C and 5.6-fold at 400 °C.", "descending by a hop": {"prefactor": "1.8e12, 1.8e12, 1.8e12, 1.8e12 (from vibrations of 2.1, 2.2 and 3.9 THz at the site, and 2.3 and 4.2 THz across the saddle)", "RPBE": "1.4e-5, 3.9e-2, 3.3e2, 4.9e4"}}, "sites_and_saddles_in_RPBE": {"saddle on the terrace, whose barrier isn't given": {"nearest_neighbours_A": "1 Co at 2.49, 3 Co at 2.50", "distance_beyond_the_edge's_row_A": -3.8, "height_over_the_edge's_row_A": 1.76, "most_displaced_atom_of_the_slab": "Co, by 0.89 Å", "adatom's_Bader_charge_e": -0.61, "adatom's_Hirshfeld_moment_muB_along_the_top_layer's": 0.61, "change_in_the_work_function_eV": 0.06, "adatom's_rough_share_of_the_motion_along_the_path": 0.01, "atoms_around_the_adatom_A": "Pt 0.00 0.00 0.00; Co 1.24 1.60 -1.44; Co -1.27 -1.14 -1.83; Co -1.33 1.57 -1.43; Co 1.31 -1.14 -1.81; Co -0.02 0.56 -3.34; Co 0.36 -3.47 -2.05"}, "site at the brink": {"nearest_neighbours_A": "2 Co at 2.50, 2 Co at 2.52", "distance_beyond_the_edge's_row_A": -1.17, "height_over_the_edge's_row_A": 1.83, "most_displaced_atom_of_the_slab": "Co, by 0.06 Å", "adatom's_Bader_charge_e": -0.59, "adatom's_Hirshfeld_moment_muB_along_the_top_layer's": 0.58, "change_in_the_work_function_eV": 0.02, "atoms_around_the_adatom_A": "Pt 0.00 0.00 0.00; Co 1.28 1.44 -1.59; Co -1.28 1.44 -1.59; Co -1.28 -1.02 -1.92; Co 1.28 -1.02 -1.92; Co 0.00 0.49 -3.45"}, "saddle of the descent by a hop": {"nearest_neighbours_A": "2 Co at 2.36", "distance_beyond_the_edge's_row_A": 0.76, "height_over_the_edge's_row_A": 1.85, "most_displaced_atom_of_the_slab": "Co, by 0.07 Å", "adatom's_Bader_charge_e": -0.51, "adatom's_Hirshfeld_moment_muB_along_the_top_layer's": 0.66, "change_in_the_work_function_eV": 0.13, "adatom's_rough_share_of_the_motion_along_the_path": 0.95, "atoms_around_the_adatom_A": "Pt 0.00 0.00 0.00; Co -1.31 -0.45 -1.90; Co 1.31 -0.46 -1.90; Co 0.00 1.10 -3.34; Co -1.26 -2.91 -2.30; Co 1.26 -2.92 -2.30; Co 0.00 -1.41 -3.76"}}, "clean_surface": {"work_function_eV": {"RPBE": 4.29, "r²SCAN+rVV10": 4.43}, "largest_Hirshfeld_moment_of_an_atom_muB": {"RPBE": 1.94, "r²SCAN+rVV10": 1.98}}, "free_atom": {"moment_muB": {"RPBE": 2.0, "r²SCAN+rVV10": 2.0}}, "notes_on_the_results": {"doubts": ["The search in RPBE ended with a site or path that DFT hadn't converged and that might change a barrier.", "The search in RPBE stopped at its limit of paths or time, with rival routes untraced, so a barrier may be too high.", "In RPBE the routes are those of an earlier round of the search. The last round's corrected potential lost one of them, or put its site or top at a point that DFT hadn't converged, within 0.1 eV.", "At the saddle on the terrace an atom far from the adatom has moved by 0.9 Å, so its energy probably depends on the cell's size."]}, "run_times": ["r²SCAN+rVV10 relaxation of a bulk metal in the DFT code (1 atoms): 13 s on 8 vCPUs (AMD EPYC).", "r²SCAN+rVV10 relaxation of a clean slab (80 atoms): 1,008 s on 16 vCPUs (AMD EPYC).", "RPBE relaxation of a bulk metal in the DFT code (1 atoms): 6 s on 8 vCPUs (AMD EPYC).", "RPBE relaxation of a clean slab, 2 runs (80 atoms): 89 to 420 s each on 16 vCPUs (AMD EPYC, Intel Xeon).", "search for sites and paths on the learned potential PET-OMat-S v1.0.0 (81 atoms): 351 s on 8 vCPUs (Intel Xeon).", "RPBE single points that steer the search in the DFT code, 31 runs (81 atoms): 11 to 34 s each on one H100.", "search for sites and paths on the learned potential PET-OMat-S v1.0.0, corrected to the DFT points so far, 4 runs (81 atoms): 466 to 3,772 s each on 8 vCPUs (AMD EPYC, Intel Xeon).", "RPBE points that settle a minimum, and its search for lower states, in the DFT code, 24 runs (81 atoms): 61 to 231 s each on one H100.", "RPBE points that settle a saddle, and its search for lower states, in the DFT code, 30 runs (81 atoms): 34 to 228 s each on one H100.", "search for sites and paths on the learned potential PET-OMat-S v1.0.0, corrected to the DFT points so far, 10 runs (81 atoms): 1,470 to 16,617 s each on 16 vCPUs (AMD EPYC, Intel Xeon).", "RPBE single point of a clean slab, with the search for lower states, in the DFT code (80 atoms): 527 s on 16 vCPUs (Intel Xeon).", "RPBE states of a free atom in the DFT code (1 atoms): 24 s on 8 vCPUs (AMD EPYC).", "RPBE single points for the adatom's vibrations in the DFT code, 2 runs (81 atoms): 35 to 44 s each on one H100.", "r²SCAN+rVV10 single point of a clean slab, with the search for lower states, in the DFT code (80 atoms): 1,018 s on 16 vCPUs (Intel Xeon 6975P-C).", "r²SCAN+rVV10 states of a free atom in the DFT code (1 atoms): 323 s on 8 vCPUs (AMD EPYC).", "r²SCAN+rVV10 points that settle a minimum, and its search for lower states, in the DFT code (81 atoms): 142 s on one H100.", "r²SCAN+rVV10 points that settle a saddle, and its search for lower states, in the DFT code (81 atoms): 170 s on one H100."]}